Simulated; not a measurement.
{"formula": "Nb3VS6", "space_group": "P6_322", "property": "magnetic ground state among collinear orders", "method": {"name": "r²SCAN", "program": "dft", "known_error": "On metals of V to Ni other than oxides and halides in our tests, it told rightly whether a magnet has a net moment or is an antiferromagnet in 82 of 96, made strong magnets' net moments 14% too large on average, and gave moments to 13 of 22 that have no magnetic order. Its competing phases and elements may have used one too. Put on one zero, their energies agreed within 0.13 meV per atom in nine of ten, but about one magnetic run in fifty ended in another state."}, "notes": ["The moments are spins alone, and a site's is that within a sphere whose radius is about 0.4 of its atom's shortest bond.", "A label such as Nb2 counts that element's sites, in the structure's order.", "r²SCAN can give a metal moments that are too large, or that the real one lacks, and can choose the wrong order."], "caution": "Some of these results are doubtful; see the notes after them.", "structure": {"cell": {"a": 5.8, "c": 12.218}, "sites": [["Nb", "2a", 0, 0, 0], ["Nb", "4f", "1/3", "2/3", 0.5024], ["V", "2c", "1/3", "2/3", 0.25], ["S", "12i", 0.0032, 0.3346, 0.372]], "relaxed_in": "r²SCAN", "starting_structure": "a calculated one from the Materials Project"}, "values": {"magnetic_order": "antiferromagnetic", "kind_of_order_is_decided_in_this_method": false, "net_moment_μB_per_formula_unit": 0.0, "site_moments_μB": {"Nb2": [0.05, -0.05], "V": [1.8, -1.8]}, "list_of_orders": [{"order": "the ground state's order (spins opposed in none of the V–V pairs at 5.80 Å and all at 6.97 Å)", "energy_meV_per_magnetic_atom": -3.3}, {"order": "spins opposed in none of the V–V pairs at 5.80 Å and half at 6.97 Å", "energy_meV_per_magnetic_atom": -1.9}, {"order": "spins opposed in 2/3 of the V–V pairs at 5.80 Å and 1/3 at 6.97 Å", "energy_meV_per_magnetic_atom": -0.6}, {"order": "spins opposed in 2/3 of the V–V pairs at 5.80 Å and half at 6.97 Å", "energy_meV_per_magnetic_atom": -0.4}, {"order": "parallel spins", "energy_meV_per_magnetic_atom": 0}]}, "measured": ["The measured magnetic order of its V atoms is antiferromagnetic, in an A-type pattern, slightly canted out of plane (quoted by Edwards et al., Chemistry of Materials, 2024).", "A real order can be non-collinear, or repeat over a longer distance than any of the few arrangements that are calculated."], "ground_state": {"method": "r²SCAN", "program": "dft", "energy_above_hull_meV_per_atom": 0}, "notes_on_the_results": {"notes": ["By their coarse meshes of k-points, the list's energies can be several meV off.", "The magnetic order is undecided, since the lowest states are too close to rank with confidence. One of them has a net moment of 2.0 μB per formula unit, and the values are for another. Spins are parallel out to 5.80 Å, and opposed in all of the V–V pairs at 6.97 Å and in all at 9.06 Å. The spins form alternating (001) layers, 6.1 Å apart.", "This is the lowest state found from seven collinear starts. The list's distances and energies, per V, are from rougher runs with fewer k-points, on the structure relaxed from parallel spins. With the full k-points, and relaxed only where that promised a gain, this state lies 3.5 meV per V below parallel spins. Relaxing this order promised next to no gain, so its structure is the one to which the parallel start relaxed. The list leaves out further states, from −0.2 up.", "The ground state's bands, in r²SCAN, touch or overlap only slightly, and that functional can close a real gap."]}}